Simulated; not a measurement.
{"formula": "CaLaPd2Al4", "space_group": "Amm2", "property": "plasma frequency and Fermi velocity", "method": {"name": "r²SCAN", "program": "The DFT code and BoltzTraP2 26.3.1", "known_error": "In our tests on 28 metals, its plasma frequencies missed the measured ones by 13% in the median and were mostly too high, most of all in the magnets Fe and FeSn, at 1.7 and 2.6 times the measured."}, "notes": ["BoltzTraP2 interpolated the bands from 505 irreducible k-points. The sums over the Fermi surface are at 300 K, without spin–orbit coupling. The plasma frequency is Drude's, unscreened. All electrons are taken to have one mean free path λ, which isn't calculated. Correlations that make electrons heavier are left out."], "values": {"plasma_frequency_eV": 3.66, "rms_fermi_velocity_1e5_m_per_s": 4.39, "resistivity_times_mean_free_path_1e-16_ohm_m2": 17.8, "lowest_plasma_frequency_eV": 3.28, "highest_plasma_frequency_eV": 4.23, "resistivity_times_mean_free_path_along_best_axis_1e-16_ohm_m2": 14.0, "resistivity_times_mean_free_path_along_worst_axis_1e-16_ohm_m2": 22.5}, "structure": {"cell": {"a": 7.231, "b": 4.236, "c": 10.919}, "sites": [["Ca", "2a", 0, 0, 0], ["La", "2b", 0.5, 0, 0.1093], ["Pd", "2a", 0, 0, 0.2718], ["Pd", "2b", 0.5, 0, 0.8352], ["Al", "4c", 0.1898, 0, 0.7243], ["Al", "4c", 0.3053, 0, 0.3884]], "relaxed_in": "r²SCAN", "starting_structure": "a calculated one from the Open Quantum Materials Database"}, "ground_state": {"method": "r²SCAN", "program": "dft", "energy_above_hull_meV_per_atom": 19, "magnetic_order": "none"}, "notes_on_the_results": {"notes": ["The plasma frequency is 4.23 eV along b, 3.41 along c and 3.28 along a, with a root mean square of 3.66. On their own k-mesh, these sums have 0.56 states per eV and atom at the Fermi level.", "The resistivity times λ is 14.0 × 10⁻¹⁶ Ω m² along b, 19.0 along c and 22.5 along a, with a harmonic mean of 17.8."]}, "run_times": {"this_property": ["r²SCAN single point with band energies (8 atoms, 300 k-points, bands at 102 k-points): 30 s on 4 vCPUs (AMD EPYC).", "r²SCAN single point with band energies, 4 runs (8 atoms, 300 k-points): from 10 s (bands at 228 k-points) to 21 s (bands at 320 k-points) on 16 vCPUs (AMD EPYC), summing to 61 s.", "BoltzTraP2, band interpolation and Boltzmann transport, 3 runs (8 atoms, 5 bands): from 4 s (102 irreducible k-points) to 7 s (505 irreducible k-points) on 4 vCPUs (AMD EPYC), summing to 16 s.", "Together these used 19 vCPU-minutes."]}}